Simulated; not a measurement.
{"formula": "Y3Fe2Co6Ni", "space_group": "R-3m", "property": "relaxed structure and formation energy", "method": {"name": "r²SCAN", "program": "dft", "known_error": "On magnetic metals in our tests, it missed measured formation enthalpies by 0.08 eV per atom and volumes by 2% on average. Its competing phases and elements may have used any of our builds. Put on one zero, their energies agreed within 0.13 meV per atom in nine of ten, but about one magnetic run in fifty ended in another state."}, "notes": ["A learned potential took the relaxation's first steps, and DFT finished it. No distortion of lower symmetry was looked for, except any that an order of spins or orbitals brings, so the crystal may be unstable against one.", "The hull is built from a list of measured and predicted phases of these elements, in the same method. Most of those were relaxed by a learned potential and then loosely by DFT, which in a few left the potential's cell as it was.", "In our tests the cohesive energies of 22 transition metals missed by 0.4 eV per atom on average, and a compound carries its elements' errors in proportion.", "The states at the Fermi level are averaged over about 0.1 eV.", "A label such as Y1 counts that element's sites, in the structure's order.", "Our list of phases has no other structure of this formula, so none was compared.", "r²SCAN puts the magnetic metals Cr, Fe and Co too low in energy beside many of their compounds, so one that has been made can seem unstable, most of all where that element is among its competing phases. In our tests, the formation energies of CoSb, Co₂P, Zr₂Co, HfCo₂, FeGe, FeSi and Cr₃Si lay about 0.1 to 0.2 eV per atom above measured ones, but those of Pt's alloys with Cr or Fe (CrPt₃, FePt, FePt₃ and Fe₃Pt) lay about as far below.", "r²SCAN can give a metal moments that are too large, or that the real one lacks, and can choose the wrong order."], "values": {"formation_energy_eV_per_atom": -0.119, "energy_above_hull_meV_per_atom": 83, "cohesive_energy_eV_per_atom": 4.68, "band_gap_eV": 0.0, "states_at_fermi_level_per_eV_per_atom": 0.67, "unenhanced_sommerfeld_coefficient_mJ_per_K2_per_mol_of_atoms": 1.59, "density_g_per_cm3": 7.37, "volume_Å3_per_atom": 14.85, "magnetic_order": "ferromagnetic", "kind_of_order_is_decided_in_this_method": true, "net_moment_μB_per_formula_unit": 13.09, "dimensions_of_bonding": 3, "is_polar": false, "nearest_neighbours_Å": {"Fe–Co": 2.41, "Co–Ni": 2.51, "Y–Fe": 2.92, "Y–Co": 2.93}, "neighbours": {"Y1": "6 Fe at 2.92 Å, 12 Co at 3.19 Å and 2 Y at 3.42 Å", "Y2": "9 Co (6 at 2.93 and 3 at 3.06 Å), 3 Ni at 2.98 Å and 4 Y (3 at 3.15 and 1 at 3.42 Å)", "Fe": "6 Co (3 at 2.41 and 3 at 2.46 Å), 3 Y at 2.92 Å and 3 Fe at 2.93 Å", "Co": "2 Fe at 2.41 and 2.46 Å, 4 Co (2 at 2.46 and 2 at 2.60 Å), 1 Ni at 2.51 Å and 5 Y (2 at 2.93, 1 at 3.06 and 2 at 3.19 Å) [icosahedron]", "Ni": "6 Co at 2.51 Å and 6 Y at 2.98 Å [icosahedron]"}, "lowest_mixture_of_other_formulas": [{"formula": "Y3Co8", "space_group": "Im-3m", "share_of_atoms": 0.367, "formation_energy_eV_per_atom": -0.14, "structure_is_by_analogy": true}, {"formula": "FeCo", "space_group": "Pm-3m", "share_of_atoms": 0.333, "formation_energy_eV_per_atom": -0.219, "structure_is_from": "the Materials Project"}, {"formula": "YNi", "space_group": "Pnma", "share_of_atoms": 0.167, "formation_energy_eV_per_atom": -0.374, "structure_is_from": "the Materials Project"}, {"formula": "YCo", "space_group": "R-3m", "share_of_atoms": 0.133, "formation_energy_eV_per_atom": -0.116, "structure_is_from": "the Materials Project"}], "energy_above_that_mixture_meV_per_atom": 83}, "structure": {"cell": {"a": 5.064, "c": 24.077}, "sites": [["Y", "3a", 0, 0, 0], ["Y", "6c", 0, 0, 0.1421], ["Fe", "6c", 0, 0, 0.3307], ["Co", "18h", 0.1619, 0.8381, 0.4141], ["Ni", "3b", 0, 0, 0.5]], "relaxed_in": "r²SCAN", "before_relaxation": {"source": "a calculated one from the Open Quantum Materials Database", "space_group": "R-3m", "cell": {"a": 5.016, "c": 24.043}, "sites": [["Y", "3a", 0, 0, 0], ["Y", "6c", 0, 0, 0.1401], ["Fe", "6c", 0, 0, 0.3334], ["Co", "18h", 0.1662, 0.8338, 0.4137], ["Ni", "3b", 0, 0, 0.5]]}}, "notes_on_the_results": {"notes": ["The formation energy is relative to hcp Y (ferromagnetic in r²SCAN, unlike the real metal; the moments lower that metal by about 40 meV per Y atom), ferromagnetic bcc Fe, ferromagnetic fcc Co (lower in r²SCAN than its usual form) and ferromagnetic fcc Ni."]}, "run_times": {"relaxation_and_ground_state": ["The learned potential PET-OMat, first guess at the structure, which DFT may not use (12 atoms): 6 s on 4 vCPUs (Intel Xeon).", "r²SCAN single point, 8 runs (12 atoms): from 13 s (196 k-points, light settings) to 34 s (196 k-points, spin-polarised, light settings) on 4 vCPUs (AMD EPYC), summing to 3.5 min.", "r²SCAN single point, 12 runs (spin-polarised): from 9 s (24 atoms, 98 k-points, light settings) to 67 s (12 atoms, 196 k-points, light settings) on 16 vCPUs, summing to 5.9 min.", "r²SCAN relaxation, 3 runs (spin-polarised, 6 steps): from 13 s (12 atoms, 256 k-points) to 86 s (24 atoms, 128 k-points) on 16 vCPUs (AMD EPYC), summing to 2.2 min.", "r²SCAN single point with band energies (12 atoms, 512 k-points, bands at 150 k-points, spin-polarised): 56 s on 16 vCPUs (Intel Xeon).", "Together these used 2.6 vCPU-hours."]}}